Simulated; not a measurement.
{"formula": "Sr2GdIrO6", "space_group": "P2_1/c", "property": "band gap", "method": {"name": "HSE06, without phonons or spin–orbit coupling", "program": "dft", "known_error": "In our one test on a magnet of a 4d or 5d metal HSE06's gap was about 2 eV wider than the measured one, and in 44 magnetic insulators of 3d metals it missed by 0.7 eV on average."}, "notes": ["The least direct gap is taken within one spin.", "HSE06's band edges were sought on its k-mesh, at points where the ground state's bands lie at or near their edges, and where its own levels pointed to a narrower gap. So a place that symmetry doesn't fix is usually taken from those bands, and is only rough.", "HSE06 with spin–orbit coupling isn't set up here for magnets.", "Spin–orbit coupling, which is left out, may change this gap.", "Coordinates of k are in the reciprocal axes of the conventional cell.", "The remaining notes are on the crystal's structure and ground state.", "Without a U, r²SCAN can turn an insulating oxide or halide with moments into a metal.", "The magnetic orders were compared without spin–orbit coupling, which is strong on Ir, and can change which is lowest.", "r²SCAN can give a metal moments that are too large, or that the real one lacks, and can choose the wrong order."], "caution": "Some of these results are doubtful; see the notes after them.", "structure": {"cell": {"a": 5.803, "b": 5.85, "c": 10.025, "beta": 124.82}, "sites": [["Sr", "4e", 0.2601, 0.0374, 0.7515], ["Gd", "2a", 0, 0, 0], ["Ir", "2d", 0.5, 0, 0.5], ["O", "4e", 0.193, 0.0176, 0.2677], ["O", "4e", 0.2686, 0.6962, 0.0381], ["O", "4e", 0.3471, 0.2284, 0.0407]], "relaxed_in": "r²SCAN", "starting_structure": "a guess, made by putting other elements into another crystal's structure, and relaxing or resizing it with learned potentials"}, "values": {"band_gap_eV": 0.83, "gap_type": "indirect", "valence_top_at": "near k = (0, 0.42, 0.1)", "conduction_bottom_at": "Γ", "least_direct_gap_eV": 1.19, "least_direct_gap_at": "near k = (0.02, 0.08, −0.08)", "band_gap_with_spin_orbit_eV": null}, "ground_state": {"method": "r²SCAN", "program": "dft", "energy_above_hull_meV_per_atom": 0, "band_gap_eV": 0.0, "band_gap_with_spin_orbit_eV": 0.0, "magnetic_order": "ferrimagnetic"}, "notes_on_the_results": {"notes": ["Both edges belong to the majority spin.", "HSE06 can hold up moments and open a false gap in a compound of a 4d or 5d metal that is really a metal, as many ruthenates and molybdates are.", "The structure was relaxed as a metal's, since r²SCAN leaves it no gap.", "The remaining notes are on the crystal's structure and ground state.", "Spin–orbit coupling takes the ground state's density of states at the Fermi level from 0.31 to 0.23 per eV per atom.", "By the formula's charges, its Ir has four 5d electrons, and in an octahedron spin–orbit coupling usually leaves such an ion with no moment (J = 0). So the real crystal may well have no moments on Ir, and no order of them. In our tests K₂OsBr₆ and Ba₂YIrO₆ kept their moments even with the coupling, though both are really non-magnetic (Warzanowski et al., doi:10.1103/PhysRevB.108.125120, 2023; and Hammerath et al., arXiv:1707.06027, 2017)."]}, "run_times": {"this_property": ["HSE06 single point with band energies, 2 runs (20 atoms, 60 k-points, bands at 14 k-points, spin-polarised): 1.8 to 4.2 min each on 16 vCPUs.", "PBEsol+U single point, 6 runs (20 atoms, 8 k-points, spin-polarised): 5 to 25 s each on 4 vCPUs, summing to 1.7 min.", "PBEsol+U search for the lowest filling of the orbitals (20 atoms, 8 k-points, spin-polarised, light settings): 2.1 min on 4 vCPUs (Intel Xeon).", "Together these used 1.8 vCPU-hours."]}}